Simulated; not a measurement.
{"formula": "W2OF8", "space_group": "P1", "property": "refractive index and optical absorption", "method": {"name": "r²SCAN+U+rVV10 by independent particles, moved to HSE06's gap, without excitons, local fields, phonons or spin–orbit coupling", "program": "dft", "known_error": "We have no test on magnets, and in our tests on 54 other crystals with direct gaps over 1.2 eV, it missed the refractive index measured below the gap by 3% on average."}, "notes": ["Those differ slightly, which adds to the error of any difference between the runs, and can by itself fail a check.", "In a magnet one shift for all transitions is crude, and those within an ion's own shell, which colour many such crystals, are missing. Local fields would lower the index and the absorption most for light polarised perpendicular to its chains. If p, d or f levels of W form a band edge, spin–orbit coupling mixes them, which can brighten a weak or forbidden transition, though not one that parity forbids, and can shrink the spread between polarisations.", "Spin–orbit coupling, which is left out, may change the gap and this spectrum.", "The onsets share the error of HSE06's gap. In our one test on a magnet of a 4d or 5d metal HSE06's gap was about 2 eV wider than the measured one, and in 44 magnetic insulators of 3d metals it missed by 0.7 eV on average.", "The remaining notes are on the crystal's structure and ground state.", "The magnetic orders were compared without spin–orbit coupling, which is strong on W, and can change which is lowest.", "r²SCAN+U+rVV10 can choose the wrong magnetic order, or give one to a crystal that really has none.", "A U can give moments to a compound with one d electron that really has none, as it does the metal SrVO₃, and VO₂, whose ions really pair.", "With a U, an order of the d orbitals can distort a crystal far more than it really does."], "caution": "Some of these results are doubtful; see the notes after them.", "values": {"refractive_index_at_long_wavelengths": 1.85, "electronic_permittivity": 3.42, "refractive_index_at_589_nm": 1.99, "refractive_index_at_589_nm_by_polarisation": {"at 33° from b": 1.71, "at 35° from a": 1.81, "at 21° from c": 2.39}, "birefringence_at_long_wavelengths": 0.389, "birefringence_at_589_nm": 0.675, "abbe_number": null, "onset_of_direct_absorption_at_1_per_μm_eV": 1.9, "onset_above_band_gap_eV": 0.27, "onset_of_direct_absorption_at_10_per_μm_eV": 2.98, "direct_absorption_at_589_nm_per_μm": 0.3, "efficiency_of_an_ideal_solar_cell_0.5_μm_thick_by_direct_absorption_percent": 16.2}, "structure": {"cell": {"a": 4.843, "b": 4.854, "c": 6.525, "alpha": 85.09, "beta": 75.59, "gamma": 78.18}, "sites": [["W", "1a", 0, 0, 0], ["W", "1a", 0.113, 0.2393, 0.4952], ["O", "1a", 0.0647, 0.1158, 0.246], ["F", "1a", 0.1458, 0.3239, 0.7977], ["F", "1a", 0.2619, 0.5498, 0.3574], ["F", "1a", 0.3735, 0.8125, 0.9046], ["F", "1a", 0.4723, 0.0183, 0.4853], ["F", "1a", 0.6403, 0.2225, 0.0102], ["F", "1a", 0.7435, 0.4374, 0.5867], ["F", "1a", 0.8294, 0.7021, 0.1372], ["F", "1a", 0.9657, 0.9174, 0.6973]], "relaxed_in": "r²SCAN+U+rVV10 (U = 3 eV on W)", "starting_structure": "a calculated one from the Alexandria database"}, "ground_state": {"method": "r²SCAN+U+rVV10", "program": "dft", "energy_above_hull_meV_per_atom": 36, "magnetic_order": "antiferromagnetic"}, "notes_on_the_results": {"notes": ["Every transition is moved down by 0.16 eV, which makes the least direct gap 1.78 eV, as in HSE06. The band gap in HSE06 is 1.63 eV, and without phonons nothing is absorbed between the two.", "The transition across r²SCAN+U+rVV10's least direct gap is forbidden or nearly so: its Kane energy 2|p|²/m is under 0.01 eV. No transition at that point up to 3.0 eV higher has a mean Kane energy of 1 eV.", "Some polarisation reaches 1 per μm at 1.80 eV, but from 3.82 to 4.71 eV none does, and only at 5.18 eV do they all. The first polarisation lies at 36° from c and the last at 30° from a, 86° apart. In between, the strongest absorption falls back to 0.00 per μm, at 3.91 eV.", "Up to 9 eV, the mean ε₂, smoothed, has peaks of 4.7 at 3.1 eV, 2.9 at 5.3 eV and 3.3 at 6.6 eV.", "Light of 589 nm lies above the direct gap, so the index there is the real part of a complex one, which we haven't tested and which can change fast with the wavelength. The mean index rises by 0.1542 from 656 to 486 nm, for an Abbe number of 6.4, which doesn't count, since the crystal absorbs at or near those wavelengths.", "Sunlight (AM1.5G) offers 24.5 mA/cm² above the band gap of 1.63 eV, of which a film 500 nm thick on a mirror, with no reflection at its front, absorbs 13.4 by direct transitions. With only the radiative loss of a perfect absorber with that gap, a film's efficiency would be 16.2%.", "A weaker band lies below the main absorption, and the onset at 1 per μm may be either's.", "The remaining notes are on the crystal's structure and ground state.", "The crystal's relaxation began in space group Cm with 11 atoms in the primitive cell, and didn't keep that symmetry.", "The gap in r²SCAN+U+rVV10 may be too narrow, but a U on Mo or W can also open a gap in a crystal that is really a metal.", "A U works against bonds between atoms of Mo or W, and favours moments in their place: in our tests with r²SCAN, it removed the pairs of MoO₂'s measured structure, and took the real La₂Mo₂O₇ from 9 to 67 meV per atom above the hull. Here such atoms have moments and lie near enough to bond, so those moments, the structure and any gap may be false, and the crystal may seem more stable than it is."]}, "run_times": {"this_property": ["HSE06 single point with band energies (22 atoms, 32 k-points, bands at 6 k-points, spin-polarised): 2.3 min on 16 vCPUs (AMD EPYC).", "PBEsol+U single point, 2 runs (22 atoms, 12 k-points, spin-polarised): 10 to 15 s each on 4 vCPUs (AMD EPYC).", "PBEsol+U search for the lowest filling of the orbitals (22 atoms, 12 k-points, spin-polarised, light settings): 85 s on 4 vCPUs (AMD EPYC).", "HSE06 single point with band energies (22 atoms, 32 k-points, bands at 6 k-points, spin-polarised): 11 min on 16 vCPUs (AMD EPYC).", "r²SCAN+U+rVV10 single point with independent-particle optics, 2 runs (22 atoms, 144 k-points, spin-polarised): 3.1 min (1 k-point for the optics, 52 empty bands) and 39 min (84 empty bands) on 16 vCPUs (AMD EPYC).", "Together these used 15 vCPU-hours."]}}